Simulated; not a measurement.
{"formula": "WRh2Pt", "space_group": "Amm2", "property": "plasma frequency and Fermi velocity", "method": {"name": "r²SCAN", "program": "The DFT code and BoltzTraP2 26.3.1", "known_error": "In our tests on 28 metals, its plasma frequencies missed the measured ones by 13% in the median and were mostly too high, most of all in the magnets Fe and FeSn, at 1.7 and 2.6 times the measured."}, "notes": ["BoltzTraP2 interpolated the bands from 806 irreducible k-points. The sums over the Fermi surface are at 300 K, without spin–orbit coupling. The plasma frequency is Drude's, unscreened. All electrons are taken to have one mean free path λ, which isn't calculated. Correlations that make electrons heavier are left out."], "structure": {"cell": {"a": 4.397, "b": 5.491, "c": 9.573}, "sites": [["W", "2a", 0, 0, 0], ["W", "2b", 0.5, 0, 0.3399], ["Rh", "2a", 0, 0, 0.5013], ["Rh", "2b", 0.5, 0, 0.8389], ["Rh", "4d", 0, 0.2492, 0.2574], ["Pt", "4e", 0.5, 0.2475, 0.0892]], "relaxed_in": "r²SCAN", "starting_structure": "a calculated one from the Open Quantum Materials Database"}, "values": {"plasma_frequency_eV": 2.96, "rms_fermi_velocity_1e5_m_per_s": 2.75, "resistivity_times_mean_free_path_1e-16_ohm_m2": 17.4, "lowest_plasma_frequency_eV": 2.26, "highest_plasma_frequency_eV": 3.3, "resistivity_times_mean_free_path_along_best_axis_1e-16_ohm_m2": 14.8, "resistivity_times_mean_free_path_along_worst_axis_1e-16_ohm_m2": 24.8}, "ground_state": {"method": "r²SCAN", "program": "dft", "energy_above_hull_meV_per_atom": 24, "magnetic_order": "none"}, "notes_on_the_results": {"notes": ["The plasma frequency is 3.30 eV along b, 3.21 along c and 2.26 along a, with a root mean square of 2.96. On their own k-mesh, these sums have 0.64 states per eV and atom at the Fermi level.", "The resistivity times λ is 14.8 × 10⁻¹⁶ Ω m² along b, 15.6 along c and 24.8 along a, with a harmonic mean of 17.4."]}, "run_times": {"this_property": ["r²SCAN single point with band energies (8 atoms, 360 k-points, bands at 120 k-points): 34 s on 4 vCPUs (AMD EPYC).", "r²SCAN single point with band energies, 4 runs (8 atoms, 360 k-points): from 13 s (bands at 295 k-points) to 30 s (bands at 806 k-points) on 16 vCPUs (AMD EPYC), summing to 77 s.", "BoltzTraP2, band interpolation and Boltzmann transport, 3 runs (8 atoms, 10 bands): from 6 s (120 irreducible k-points) to 8 s (806 irreducible k-points) on 4 vCPUs (AMD EPYC), summing to 22 s.", "Together these used 24 vCPU-minutes."]}}